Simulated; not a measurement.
{"formula": "Ba3Sr4Mg2", "space_group": "C2/m", "property": "magnetic moments under pressure", "method": {"name": "r²SCAN, from cells of slightly less and more volume with the shape and atoms relaxed, at 0 K", "program": "dft", "known_error": "In our tests of r²SCAN on three strongly magnetic metals, the net moment's fall with pressure was within 12% of the measured one in two of them, but three times too small in YFe₂, and in 29 crystals whose d ln m/d ln V was 1 or more, another meta-GGA found no magnetic order in half, and typically differed by a factor of two in the rest."}, "caution": "The crystal's structure or ground state is in some doubt; see the notes after the results.", "values": {"log_moment_slope_with_log_volume": 0.79, "hydrostatic_bulk_modulus_GPa": 12.1}, "structure": {"cell": {"a": 15.573, "b": 6.35, "c": 9.636, "beta": 105.35}, "sites": [["Ba", "2a", 0, 0, 0], ["Ba", "4i", 0.4113, 0, 0.6508], ["Sr", "4i", 0.1388, 0, 0.6402], ["Sr", "4i", 0.3307, 0, 0.0372], ["Mg", "4i", 0.2172, 0, 0.3082]], "relaxed_in": "r²SCAN", "starting_structure": "a calculated one from the Alexandria database"}, "ground_state": {"method": "r²SCAN", "program": "dft", "energy_above_hull_meV_per_atom": 51, "magnetic_order": "ferromagnetic", "kind_of_order_is_decided_in_this_method": false}, "notes_on_the_results": {"notes": ["With 2% less and more volume (steps of 0.02 in ln V), and the shape and atoms relaxed, in the same magnetic order, the pressure changes by +0.25 and −0.23 GPa, which is a bulk modulus of 12.1 GPa. Each 1% of volume changes a by 0.28%, b by 0.37% and c by 0.34%, and the angles too.", "The integral of the spin density's size, which is 0.32 μB per atom, changes by −1.65% when squeezed and by +1.52% when stretched, so d ln m/d ln V is 0.79. The net moment changes by −0.026 and +0.025 μB per formula unit.", "The remaining notes are on the crystal's structure and ground state.", "The magnetic order is undecided, since a rougher run with opposed spins, which are slight within the atomic spheres, ended near or below parallel spins and wasn't followed up. DFT often gives a metal weak moments that the real one lacks, so this one's may not be real."]}, "run_times": {"this_property": ["r²SCAN relaxation in a fixed cell, 9 runs (9 atoms, 200 k-points, spin-polarised): from 34 s (1 step) to 3.1 min (4 steps) on 16 vCPUs, summing to 13 min."]}}